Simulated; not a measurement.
{"what": "The passage of one Bi atom through graphene with a six-atom hole (one ring) whose 6 rim atoms are replaced by N.", "series": ["Metals through graphene with a six-atom hole (one ring) whose 6 rim atoms are replaced by N (the metal changes)", "Bi through openings in graphene (the opening changes)"], "method": "Plane-wave PAW DFT in our DFT code, with a smooth cutoff about 510 eV, Gaussian smearing of 0.05 eV, a dipole correction and a search for lower electronic states at each minimum and top. Structures, and every value that names no other method, are from r²SCAN+rVV10 on a shifted 2×2 k-mesh, at its own lattice constant. The values of HSE06+rVV10, rev-vdW-DF2, RPBE are single points at those structures, and not their own minima or saddles. HSE06's rVV10 has our DFT code's own fitted damping. RPBE has no dispersion. Each value under energies includes the change that r²SCAN+rVV10 gave on a shifted 4×4 k-mesh. The periodic cell is neutral, with one guest, and the sheet free-standing, with no substrate, metal film or field. Energies are static, with no zero-point or thermal terms, and with collinear spin and no spin–orbit coupling.", "search": "The learned potential PET-MAD-S 1.6 proposed the structures: it dropped the atom on up to ten spots of each face (or of one, where they're alike) and put it at 16 random places in the sheet, all within 3.4 Å of the defect's middle. The minima and tops given here were then relaxed in r²SCAN+rVV10, with every atom free and the cell fixed, the tops by a climbing elastic band. The atom was also dropped into the widest channel in r²SCAN+rVV10 itself. The path is the lowest over all those hops, which may be joined through copies by symmetry. Hops that looked far lower than the highest weren't climbed. No path was tried on which the atom stays behind in place of one of the sheet's, so a lower route may exist.", "lab_check": "The barriers are unchecked, as we found no measured one for a metal's passage through a known opening. Against related measurements, mostly on supported sheets or bulk crystals, r²SCAN+rVV10 missed two of our marks. Taking a top under the free atom's energy plus 0.3 eV as passable, it gave 4 of 5 reported outcomes (3 of them inferred with DFT's help), but not the only one that was blocked, Au at bilayer silica. For K on graphene it gave a binding 46% (0.46 eV) stronger, and a height just over 7% lower, than those on graphite, against marks of 25% and 7%. It met our marks on 6 bond lengths in graphene's holes (1.2% off on average; 4 are EXAFS fits of N-doped carbon powders) and on adatoms' sites and magnetism (5 of 6 right, but not Co's site).", "known_errors": "The search can miss a lower path or minimum. A second one, with other random starts and twice the effort, moved 5 of 58 random cases' barriers by over 0.1 eV: one down by 0.4 eV (53%), and four up by 8 to 14%. Another learned potential led DFT to a barrier over 0.1 eV lower in 2 of 27 (by 4 to 5%), and to such a deeper minimum in 1 of 28 (by 7% of its binding). Cells about twice as large moved 10 barriers by 0.05 eV on average (1.5% of their mean, but 45% of the smallest), and their binding energies by up to 7%, though the cases that depend most on the k-mesh weren't among them. In 4 cases VASP, on the same structures, differed by up to 0.02 eV in the barrier (at most 8%) and up to 0.13 eV in the binding energy (29% of that one).", "definitions": "A minimum counts if the guest has pulled none of the sheet's atoms from its place and lies within 4.2 Å of the defect's axis, or else only where no other was found. A landing is the lowest such one that an atom dropped from that side relaxed into, which can lie within the sheet, or at which the proposed paths stopped at over 0.5 Å from the middle on that side, if the way from there has the same top. A barrier is the path's top over that landing, so it leaves out the energy to get away again afterwards. The binding energy is the free atom's and the empty sheet's, less that of the deepest minimum that counts, which needn't lie on the path. A height is over the sheet's middle plane, as that lies about the atom. The solid metal is rhombohedral Bi.", "empty_sheet": {"cell": "C60N6", "unstrained_lattice_constant_A": 2.455, "faces_are_alike": true, "widest_straight_channel_radius_to_the_nuclei_A": 2.84, "buckling_A": 0.01, "cell_moment_muB": {"r²SCAN+rVV10": 0.0, "HSE06+rVV10": 0.0, "rev-vdW-DF2": 0.0, "RPBE": 0.0}, "work_function_of_the_upper_face_eV": 4.77, "about": "This is the lowest form that was found from starts near the plain cut. One whose atoms have hopped to other sites could be lower.", "largest_move_as_the_opening_relaxed_A": 0.07}, "free_atom_moment_muB": {"r²SCAN+rVV10": 3.0, "HSE06+rVV10": 3.0, "rev-vdW-DF2": 3.0, "RPBE": 3.0}, "outcome": "From above the atom relaxes as far as it does from below, so no barrier was found on the way in. What holds it back is the depth of its minimum. In r²SCAN+rVV10 the opening holds the atom 3.8 eV more tightly than the perfect sheet does, so getting away costs more than passing.", "energies": {"barrier_from_above_eV": {"r²SCAN+rVV10": 0.0}, "binding_energy_eV": {"r²SCAN+rVV10": 3.98, "HSE06+rVV10": 3.84, "rev-vdW-DF2": 4.41, "RPBE": 3.39}, "deepest_minimum_over_the_solid_metal_eV": {"r²SCAN+rVV10": -1.43}, "deepest_minimum_over_an_adatom_on_the_perfect_sheet_eV": {"r²SCAN+rVV10": -3.8, "HSE06+rVV10": -3.65, "rev-vdW-DF2": -4.23, "RPBE": -3.5}}, "agreement": {"binding_energy": "The 4 functionals span 1.02 eV (26% of r²SCAN+rVV10's value), and agree on the sign."}, "landing_from_above": {"height_A": -0.0, "nearest_neighbours_A": {"N": [2.38, 2.43]}, "guest_hirshfeld_moment_muB": 0.0, "guest_bader_charge_e": 1.12, "largest_move_of_a_sheet_atom_A": 0.04, "cell_moment_muB": {"r²SCAN+rVV10": 0.0, "HSE06+rVV10": 0.0, "rev-vdW-DF2": 0.0, "RPBE": 0.0}, "work_function_of_the_upper_face_eV": 4.08}, "structures": {"about": "Cartesian positions in Å, from r²SCAN+rVV10, of the guest and of 24 of the sheet's atoms about its way.", "cell": [[14.728, 0.0, 0.0], [-7.364, 12.755, 0.0], [0.0, 0.0, 14.0]], "empty": ["C -1.16 3.50 0.00", "N 0.00 2.84 0.00", "C 2.45 -2.76 0.00", "C 3.66 -3.53 0.00", "N 2.46 -1.42 0.00", "N 2.46 1.42 -0.01", "C 3.62 0.74 -0.01", "C 1.16 3.50 -0.01", "C 2.45 2.76 -0.01", "C 3.62 -0.74 -0.01", "C 4.89 -1.41 -0.01", "C 4.89 1.41 -0.01", "C -3.67 -3.53 0.00", "C -3.62 0.74 0.01", "C -1.22 -4.94 0.01", "C -2.45 -2.76 0.01", "C -1.16 -3.50 0.01", "C -3.62 -0.74 0.01", "N -2.46 -1.42 0.01", "N -2.46 1.42 0.00", "C -2.45 2.76 0.00", "C 1.22 -4.94 0.00", "N 0.00 -2.84 0.00", "C 1.16 -3.50 0.00"], "landing_from_above": ["Bi 0.28 -0.39 -0.01", "C -1.17 3.50 0.01", "N 0.00 2.83 0.00", "C 2.44 -2.79 0.00", "C 3.66 -3.53 0.01", "N 2.42 -1.42 0.00", "N 2.43 1.40 -0.01", "C 3.61 0.72 -0.01", "C 1.17 3.50 0.00", "C 2.43 2.76 -0.01", "C 3.62 -0.72 0.00", "C 4.88 -1.41 0.00", "C 4.88 1.41 -0.01", "C -3.66 -3.52 -0.01", "C -3.61 0.74 0.00", "C -1.22 -4.92 -0.01", "C -2.44 -2.77 -0.01", "C -1.18 -3.49 -0.01", "C -3.60 -0.73 0.00", "N -2.42 -1.41 0.00", "N -2.45 1.42 0.00", "C -2.45 2.76 0.01", "C 1.22 -4.94 0.00", "N 0.02 -2.80 -0.01", "C 1.19 -3.51 0.00"]}, "run_times": ["relaxation with r²SCAN+rVV10 in our DFT code (2 atoms): 4 s on 8 vCPUs (AMD EPYC).", "starting structures, relaxed by the learned potential PET-MAD-S 1.6 (66 atoms): 56 s on 4 vCPUs (AMD EPYC).", "r²SCAN+rVV10 relaxations in our DFT code, with searches for lower electronic states, 10 runs (66 to 67 atoms): 69 to 656 s each on 16 vCPUs (AMD EPYC).", "a search for resting places and paths, by the learned potential PET-MAD-S 1.6 (67 atoms): 90 s on 8 vCPUs (Intel Xeon).", "single points in our DFT code, with searches for lower electronic states, by r²SCAN+rVV10, rev-vdW-DF2, RPBE, 3 runs (1 to 67 atoms): 55 to 566 s each on 16 vCPUs (AMD EPYC).", "HSE06+rVV10 single point in our DFT code, started from r²SCAN+rVV10's, with searches for lower electronic states, 3 runs (1 to 67 atoms): 16 to 32 s each on one H200.", "r²SCAN+rVV10 relaxation of the solid metal in our DFT code (2 atoms): 11 s on 8 vCPUs (AMD EPYC)."]}